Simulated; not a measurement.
{"formula": "Ag2Pu2O7", "space_group": "C2/m", "property": "orbital make-up of the electronic states", "method": {"name": "r²SCAN+U (U = 1 eV on Pu), with Löwdin's projections of the states", "program": "dft", "known_error": "We haven't tested it with a U on an f shell, and without a U another choice of orbitals often changes a share by 10 to 60% of itself, and typically moves a centre by 0.1 eV, or by 0.3 for an early metal's d and 0.7 for a metal's p."}, "notes": ["The DFT code projects the states on free atoms' orbitals, made orthogonal by Löwdin's method, and our own script averages over energy, so counts and shares are approximate.", "A shell's centre is the mean energy of the middle 80% of its filled states, over all its element's atoms, and its marks are the means around their 10% and 90% points. Its count includes its share of the bonds, so a formally empty shell has one too.", "What a shell has below the lowest energy that is counted, as in the 2s bands of N, O and F, is left out, so its count can be short.", "Energies are from the valence-band top, and states are counted down to −12 eV. A shell may have gaps between its marks, so its centre is a mean and needn't be a level. Weight in a distant band can pull a mark far out, and the centre too.", "The U lowers the filled states of the shell that it acts on and raises the empty ones, so these figures depend on its size.", "In reality the 5f states of Pu are much changed by spin–orbit coupling and by correlation, which are left out, so their figures are only a rough guide.", "The shares of the highest filled and the lowest empty state are means over any states that are degenerate with them. Those within 0.3 eV can differ, since a flatter band nearby can outweigh that state.", "The rest of the states lies in shells that aren't named, such as most elements' outer s, or in no orbital, as between the atoms. Most metals' empty p shells aren't projected on, so their neighbours' counts and shares take in part of that weight.", "The d shell of Pu is wide enough to take in part of the neighbours' states, so its weight in the filled states can be too high.", "The remaining notes are on the crystal's structure and ground state.", "With spin–orbit coupling a gap in r²SCAN+U is usually too narrow, so it needn't be nearer the real one than the gap without.", "r²SCAN+U can choose the wrong magnetic order, or give one to a crystal that really has none."], "caution": "The crystal's structure or ground state is in some doubt; see the notes after the results.", "values": {"filled_shells": {"Ag 4d": {"electrons_per_atom": 9.8, "centre_eV": -1.53, "lower_mark_eV": -3.4, "upper_mark_eV": -0.5}, "Pu 6d": {"electrons_per_atom": 1.5, "centre_eV": -4.21, "lower_mark_eV": -5.1, "upper_mark_eV": -2.2}, "Pu 5f": {"electrons_per_atom": 4.8, "centre_eV": -1.87, "lower_mark_eV": -3.9, "upper_mark_eV": -0.4}, "O 2p": {"electrons_per_atom": 4.5, "centre_eV": -3.22, "lower_mark_eV": -4.8, "upper_mark_eV": -1.0}}, "shares_within_0.3_eV_of_the_valence_band_top_percent": {"Ag 4d": 44, "O 2p": 32, "Pu 5f": 19, "Pu 6d": 2, "the rest": 3}, "shares_within_0.3_eV_of_the_conduction_band_bottom_percent": {"Pu 5f": 74, "O 2p": 20, "Ag 4d": 2, "Pu 6d": 1, "the rest": 4}, "shares_of_the_highest_filled_state_percent": {"Ag 4d": 55, "O 2p": 34, "Pu 5f": 4, "Pu 6d": 4, "the rest": 2}, "shares_of_the_lowest_empty_state_percent": {"Pu 5f": 74, "O 2p": 21, "Ag 4d": 2, "the rest": 3}}, "structure": {"cell": {"a": 12.687, "b": 8.051, "c": 6.632, "beta": 110.8}, "sites": [["Ag", "2a", 0, 0, 0], ["Ag", "2b", 0, 0.5, 0], ["Ag", "4h", 0, 0.2503, 0.5], ["Pu", "4e", 0.25, 0.25, 0], ["Pu", "4i", 0.2592, 0, 0.5475], ["O", "4i", 0.1045, 0, 0.4518], ["O", "4i", 0.2826, 0, 0.9287], ["O", "4i", 0.4169, 0, 0.6316], ["O", "8j", 0.0945, 0.2097, 0.8874], ["O", "8j", 0.2498, 0.2852, 0.7002]], "relaxed_in": "r²SCAN+U (U = 1 eV on Pu)", "starting_structure": "a guess, made by putting other elements into another crystal's structure, and relaxing or resizing it with learned potentials"}, "ground_state": {"method": "r²SCAN+U", "program": "dft", "energy_above_hull_meV_per_atom": 99, "magnetic_order": "antiferromagnetic"}, "notes_on_the_results": {"notes": ["The remaining notes are on the crystal's structure and ground state.", "The ground state's moments on plutonium are the spins alone, without the orbital moments that spin–orbit coupling brings. The real moments on plutonium, and their order, may be quite different, or they may vanish.", "The electrons with a U may settle in several states, and this is the lowest that a search found in this cell.", "The ground state's band edges weren't searched for again with spin–orbit coupling, so its gap with that may be too wide."]}, "run_times": {"this_property": ["r²SCAN+U single point with density of states (44 atoms, 4×4×4 k-mesh, 9×9×9 k-mesh for the density of states, spin-polarised): 14 min on 16 vCPUs (Intel Xeon)."]}}